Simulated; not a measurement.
{"formula": "Y2MnO2Se2", "space_group": "C2/m", "property": "altermagnetism and spin splitting", "method": {"name": "r²SCAN", "program": "dft", "known_error": "Its classing of a given order agreed with a second analysis for all 137 antiferromagnets in our tests, so it is as sure as the calculated order and structure."}, "notes": ["These values belong to the calculated collinear order, which may well not be the real one, and another order would have others.", "The remaining notes are on the crystal's structure and ground state.", "r²SCAN can choose the wrong magnetic order, or give one to a crystal that really has none."], "caution": "The crystal's structure or ground state is in some doubt; see the notes after the results.", "values": {"is_altermagnet": false, "largest_spin_moment_within_a_sphere_μB": 3.91}, "structure": {"cell": {"a": 11.307, "b": 3.773, "c": 6.975, "beta": 122.05}, "sites": [["Y", "4i", 0.1912, 0, 0.7504], ["Mn", "2a", 0, 0, 0], ["O", "4i", 0.2007, 0, 0.0827], ["Se", "4i", 0.4332, 0, 0.6671]], "relaxed_in": "r²SCAN", "starting_structure": "a calculated one from the Alexandria database"}, "ground_state": {"method": "r²SCAN", "program": "dft", "energy_above_hull_meV_per_atom": 72, "magnetic_order": "antiferromagnetic"}, "notes_on_the_results": {"notes": ["In the calculated order, spins are opposed in all of the Mn–Mn pairs at 3.77 Å. The real crystal's pattern can be another.", "It isn't an altermagnet, since a translation takes one spin's atoms to the other's, which makes the two spins' bands the same at every k-point. None of the orders that were searched is one.", "The remaining notes are on the crystal's structure and ground state.", "Another structure of this formula, one built by analogy with a form of Ce₂MnO₂Se₂, in space group P-4m2, lies 55 meV per atom below the crystal.", "Without a U, the gap in r²SCAN of a compound with moments on an open d shell can be several times too narrow."]}}